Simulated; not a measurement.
{"series": "A molecule breaks one of a surface atom's bonds (the etchant: HF; the proton's relay: H₂O; the surface: Si(100)-(2×1), with one H on each dimer atom; the site: 1; the bond: to *O (a back bond); the atom's end groups: F; the atom's bonds to the solid: 3)", "what_changes": "the O atoms in its back bonds", "about": "These values are gathered from the members' own records, and the series may have further members that aren't given here. A pair of members is compared in the methods that have both. The methods disagree on it if two put it in opposite orders, each by more than any stated margin, and it's otherwise too close to tell if one is within that margin. Signs are counted likewise. A percentage is null where the mean size is within the margin. Agreement between methods doesn't show that they're right.", "quantities": [{"quantity": "the barrier from the lowest earlier minimum on the surface to the saddle, in eV", "methods_and_checks": ["Plane-wave PAW DFT on slabs in VASP 6.6.1, with no zero-point terms. A learned potential proposed the structures, r²SCAN+rVV10 converged them, and any other method is a single point on those. Where 17 saddles from the same search were set against experiments, mostly for small molecules on silicon and metals, r²SCAN+rVV10's energy from the gas was off by 0.38 eV on average (70% of their mean size), and too low in 16. Against seven measured activation energies of eliminations from silanes, halodisilanes and germanes in the gas, r²SCAN+rVV10 with zero-point terms was off by 0.18 eV on average (8%), and missed our mark on the changes between like reactions (0.28 eV off, or about 100% of their mean size). On those molecules ωB97M-V (7%) and CCSD(T) (5%) met our marks. The highest step of one atom's removal didn't predict the measured activation energies of eight whole etches of Si and SiO₂, and missed our mark. Three of those, all by halogens or their atoms, had a stage for which no path to a stable product was found, and the other five were off by 0.8 eV on average (about 80%). These checks, and any counts of repeated searches, are from calculations in our DFT code, another code. The quickest 26 of 28 steps that were searched afresh in both codes had the same sort of outcome, though in one a search found only a part of the path. Their r²SCAN+rVV10 barriers and other energies differed by a mean 0.018 eV (under 2%), and by at most 0.05 eV but for two reaction energies (0.13 and 0.28 eV), whose searches probably found different products. The other 2 weren't compared. RPBE has no dispersion term, so can put a state that dispersion binds, as it does a large adsorbed molecule, far too high. The methods' agreement is therefore also counted without it. A value “on a cluster” is a hybrid's on the slab, corrected to the named method on a cluster that is cut from it, and so isn't independent of that hybrid's."], "members": [{"member": "1", "note": "Its own record lists a doubt. The bond may stay as a dative one, so this is an addition across it.", "r²SCAN+rVV10": 0.66, "CCSD(T) on a cluster": 0.9, "HSE06-D3(BJ)": 0.78, "rev-vdW-DF2": 0.62, "RPBE": 0.87, "ωB97M-V on a cluster": 0.81}, {"member": "2", "note": "Its own record lists a doubt.", "r²SCAN+rVV10": 0.7, "CCSD(T) on a cluster": 0.9, "HSE06-D3(BJ)": 0.82, "rev-vdW-DF2": 0.69, "RPBE": 0.84, "ωB97M-V on a cluster": 0.77}], "agreement": {"margin": 0.03, "all methods but CCSD(T) on a cluster and RPBE and ωB97M-V on a cluster": {"on_each_member's_sign": {"agree": 2, "disagree": 0}, "on_each_pair's_order": {"agree": 1, "disagree": 0}}, "all methods": {"on_each_member's_sign": {"agree": 2, "disagree": 0}, "on_each_pair's_order": {"agree": 0, "disagree": 1}}, "HSE06-D3(BJ) against r²SCAN+rVV10": {"on_each_member's_sign": {"agree": 2, "disagree": 0}, "on_each_pair's_order": {"agree": 1, "disagree": 0}, "mean_difference": 0.12, "mean_absolute_difference_as_percent_of_the_mean_size": 17.6, "mean_absolute_difference_in_changes_between_members_as_percent_of_their_mean_size": 0.0}, "rev-vdW-DF2 against r²SCAN+rVV10": {"on_each_member's_sign": {"agree": 2, "disagree": 0}, "on_each_pair's_order": {"agree": 1, "disagree": 0}, "mean_difference": -0.025, "mean_absolute_difference_as_percent_of_the_mean_size": 3.7, "mean_absolute_difference_in_changes_between_members_as_percent_of_their_mean_size": 75.0}, "CCSD(T) on a cluster against r²SCAN+rVV10": {"on_each_member's_sign": {"agree": 2, "disagree": 0}, "on_each_pair's_order": {"agree": 0, "disagree": 0, "too_close_to_tell": 1}, "mean_difference": 0.22, "mean_absolute_difference_as_percent_of_the_mean_size": 32.4, "mean_absolute_difference_in_changes_between_members_as_percent_of_their_mean_size": 100.0}, "RPBE against r²SCAN+rVV10": {"on_each_member's_sign": {"agree": 2, "disagree": 0}, "on_each_pair's_order": {"agree": 0, "disagree": 0, "too_close_to_tell": 1}, "mean_difference": 0.175, "mean_absolute_difference_as_percent_of_the_mean_size": 25.7, "mean_absolute_difference_in_changes_between_members_as_percent_of_their_mean_size": 175.0}, "ωB97M-V on a cluster against r²SCAN+rVV10": {"on_each_member's_sign": {"agree": 2, "disagree": 0}, "on_each_pair's_order": {"agree": 0, "disagree": 1}, "mean_difference": 0.11, "mean_absolute_difference_as_percent_of_the_mean_size": 16.2, "mean_absolute_difference_in_changes_between_members_as_percent_of_their_mean_size": 200.0}}}, {"quantity": "the largest rise on the whole way from the reactants to the products, any desorption included, in eV", "methods_and_checks": ["Plane-wave PAW DFT on slabs in VASP 6.6.1, with no zero-point terms. A learned potential proposed the structures, r²SCAN+rVV10 converged them, and any other method is a single point on those. Where 17 saddles from the same search were set against experiments, mostly for small molecules on silicon and metals, r²SCAN+rVV10's energy from the gas was off by 0.38 eV on average (70% of their mean size), and too low in 16. Against seven measured activation energies of eliminations from silanes, halodisilanes and germanes in the gas, r²SCAN+rVV10 with zero-point terms was off by 0.18 eV on average (8%), and missed our mark on the changes between like reactions (0.28 eV off, or about 100% of their mean size). On those molecules ωB97M-V (7%) and CCSD(T) (5%) met our marks. The highest step of one atom's removal didn't predict the measured activation energies of eight whole etches of Si and SiO₂, and missed our mark. Three of those, all by halogens or their atoms, had a stage for which no path to a stable product was found, and the other five were off by 0.8 eV on average (about 80%). These checks, and any counts of repeated searches, are from calculations in our DFT code, another code. The quickest 26 of 28 steps that were searched afresh in both codes had the same sort of outcome, though in one a search found only a part of the path. Their r²SCAN+rVV10 barriers and other energies differed by a mean 0.018 eV (under 2%), and by at most 0.05 eV but for two reaction energies (0.13 and 0.28 eV), whose searches probably found different products. The other 2 weren't compared. RPBE has no dispersion term, so can put a state that dispersion binds, as it does a large adsorbed molecule, far too high. The methods' agreement is therefore also counted without it. A value “on a cluster” is a hybrid's on the slab, corrected to the named method on a cluster that is cut from it, and so isn't independent of that hybrid's."], "members": [{"member": "1", "note": "Its own record lists a doubt. The bond may stay as a dative one, so this is an addition across it. It includes the relay's own desorption. In r²SCAN+rVV10 its surface after the step lies 0.25 eV above the lowest product found, so a better way to the gas may need up to that much less.", "r²SCAN+rVV10": 1.31, "CCSD(T) on a cluster": 1.36, "HSE06-D3(BJ)": 1.33, "rev-vdW-DF2": 1.2, "RPBE": 1.01, "ωB97M-V on a cluster": 1.3}, {"member": "2", "note": "Its own record lists a doubt.", "r²SCAN+rVV10": 0.7, "CCSD(T) on a cluster": 0.9, "HSE06-D3(BJ)": 0.82, "rev-vdW-DF2": 0.69, "RPBE": 0.84, "ωB97M-V on a cluster": 0.77}], "agreement": {"margin": 0.03, "all methods but CCSD(T) on a cluster and RPBE and ωB97M-V on a cluster": {"on_each_member's_sign": {"agree": 2, "disagree": 0}, "on_each_pair's_order": {"agree": 1, "disagree": 0}}, "all methods": {"on_each_member's_sign": {"agree": 2, "disagree": 0}, "on_each_pair's_order": {"agree": 1, "disagree": 0}}, "HSE06-D3(BJ) against r²SCAN+rVV10": {"on_each_member's_sign": {"agree": 2, "disagree": 0}, "on_each_pair's_order": {"agree": 1, "disagree": 0}, "mean_difference": 0.07, "mean_absolute_difference_as_percent_of_the_mean_size": 7.0, "mean_absolute_difference_in_changes_between_members_as_percent_of_their_mean_size": 16.4}, "rev-vdW-DF2 against r²SCAN+rVV10": {"on_each_member's_sign": {"agree": 2, "disagree": 0}, "on_each_pair's_order": {"agree": 1, "disagree": 0}, "mean_difference": -0.06, "mean_absolute_difference_as_percent_of_the_mean_size": 6.0, "mean_absolute_difference_in_changes_between_members_as_percent_of_their_mean_size": 16.4}, "CCSD(T) on a cluster against r²SCAN+rVV10": {"on_each_member's_sign": {"agree": 2, "disagree": 0}, "on_each_pair's_order": {"agree": 1, "disagree": 0}, "mean_difference": 0.125, "mean_absolute_difference_as_percent_of_the_mean_size": 12.4, "mean_absolute_difference_in_changes_between_members_as_percent_of_their_mean_size": 24.6}, "RPBE against r²SCAN+rVV10": {"on_each_member's_sign": {"agree": 2, "disagree": 0}, "on_each_pair's_order": {"agree": 1, "disagree": 0}, "mean_difference": -0.08, "mean_absolute_difference_as_percent_of_the_mean_size": 21.9, "mean_absolute_difference_in_changes_between_members_as_percent_of_their_mean_size": 72.1}, "ωB97M-V on a cluster against r²SCAN+rVV10": {"on_each_member's_sign": {"agree": 2, "disagree": 0}, "on_each_pair's_order": {"agree": 1, "disagree": 0}, "mean_difference": 0.03, "mean_absolute_difference_as_percent_of_the_mean_size": 4.0, "mean_absolute_difference_in_changes_between_members_as_percent_of_their_mean_size": 13.1}}}, {"quantity": "the saddle's energy from the gas, in eV", "methods_and_checks": ["Plane-wave PAW DFT on slabs in VASP 6.6.1, with no zero-point terms. A learned potential proposed the structures, r²SCAN+rVV10 converged them, and any other method is a single point on those. Where 17 saddles from the same search were set against experiments, mostly for small molecules on silicon and metals, r²SCAN+rVV10's energy from the gas was off by 0.38 eV on average (70% of their mean size), and too low in 16. Against seven measured activation energies of eliminations from silanes, halodisilanes and germanes in the gas, r²SCAN+rVV10 with zero-point terms was off by 0.18 eV on average (8%), and missed our mark on the changes between like reactions (0.28 eV off, or about 100% of their mean size). On those molecules ωB97M-V (7%) and CCSD(T) (5%) met our marks. The highest step of one atom's removal didn't predict the measured activation energies of eight whole etches of Si and SiO₂, and missed our mark. Three of those, all by halogens or their atoms, had a stage for which no path to a stable product was found, and the other five were off by 0.8 eV on average (about 80%). These checks, and any counts of repeated searches, are from calculations in our DFT code, another code. The quickest 26 of 28 steps that were searched afresh in both codes had the same sort of outcome, though in one a search found only a part of the path. Their r²SCAN+rVV10 barriers and other energies differed by a mean 0.018 eV (under 2%), and by at most 0.05 eV but for two reaction energies (0.13 and 0.28 eV), whose searches probably found different products. The other 2 weren't compared. RPBE has no dispersion term, so can put a state that dispersion binds, as it does a large adsorbed molecule, far too high. The methods' agreement is therefore also counted without it. A value “on a cluster” is a hybrid's on the slab, corrected to the named method on a cluster that is cut from it, and so isn't independent of that hybrid's."], "members": [{"member": "1", "note": "Its own record lists a doubt. The bond may stay as a dative one, so this is an addition across it.", "r²SCAN+rVV10": -0.3, "CCSD(T) on a cluster": 0.14, "HSE06-D3(BJ)": -0.04, "rev-vdW-DF2": -0.24, "RPBE": 0.59, "ωB97M-V on a cluster": -0.03}, {"member": "2", "note": "Its own record lists a doubt.", "r²SCAN+rVV10": -0.21, "CCSD(T) on a cluster": 0.18, "HSE06-D3(BJ)": 0.02, "rev-vdW-DF2": -0.14, "RPBE": 0.66, "ωB97M-V on a cluster": 0.0}], "agreement": {"margin": 0.03, "all methods but CCSD(T) on a cluster and RPBE and ωB97M-V on a cluster": {"on_each_member's_sign": {"agree": 1, "disagree": 0, "too_close_to_tell": 1}, "on_each_pair's_order": {"agree": 1, "disagree": 0}}, "all methods": {"on_each_member's_sign": {"agree": 0, "disagree": 2}, "on_each_pair's_order": {"agree": 0, "disagree": 0, "too_close_to_tell": 1}}, "HSE06-D3(BJ) against r²SCAN+rVV10": {"on_each_member's_sign": {"agree": 1, "disagree": 0, "too_close_to_tell": 1}, "on_each_pair's_order": {"agree": 1, "disagree": 0}, "mean_difference": 0.245, "mean_absolute_difference_as_percent_of_the_mean_size": 96.1, "mean_absolute_difference_in_changes_between_members_as_percent_of_their_mean_size": 33.3}, "rev-vdW-DF2 against r²SCAN+rVV10": {"on_each_member's_sign": {"agree": 2, "disagree": 0}, "on_each_pair's_order": {"agree": 1, "disagree": 0}, "mean_difference": 0.065, "mean_absolute_difference_as_percent_of_the_mean_size": 25.5, "mean_absolute_difference_in_changes_between_members_as_percent_of_their_mean_size": 11.1}, "CCSD(T) on a cluster against r²SCAN+rVV10": {"on_each_member's_sign": {"agree": 0, "disagree": 2}, "on_each_pair's_order": {"agree": 1, "disagree": 0}, "mean_difference": 0.415, "mean_absolute_difference_as_percent_of_the_mean_size": 162.7, "mean_absolute_difference_in_changes_between_members_as_percent_of_their_mean_size": 55.6}, "RPBE against r²SCAN+rVV10": {"on_each_member's_sign": {"agree": 0, "disagree": 2}, "on_each_pair's_order": {"agree": 1, "disagree": 0}, "mean_difference": 0.88, "mean_absolute_difference_as_percent_of_the_mean_size": 345.1, "mean_absolute_difference_in_changes_between_members_as_percent_of_their_mean_size": 22.2}, "ωB97M-V on a cluster against r²SCAN+rVV10": {"on_each_member's_sign": {"agree": 0, "disagree": 0, "too_close_to_tell": 2}, "on_each_pair's_order": {"agree": 0, "disagree": 0, "too_close_to_tell": 1}, "mean_difference": 0.24, "mean_absolute_difference_as_percent_of_the_mean_size": 94.1, "mean_absolute_difference_in_changes_between_members_as_percent_of_their_mean_size": 66.7}}}, {"quantity": "the adsorption energy, in eV", "methods_and_checks": ["Plane-wave PAW DFT on slabs in VASP 6.6.1, with no zero-point terms. A learned potential proposed the structures, r²SCAN+rVV10 converged them, and any other method is a single point on those. Where 17 saddles from the same search were set against experiments, mostly for small molecules on silicon and metals, r²SCAN+rVV10's energy from the gas was off by 0.38 eV on average (70% of their mean size), and too low in 16. Against seven measured activation energies of eliminations from silanes, halodisilanes and germanes in the gas, r²SCAN+rVV10 with zero-point terms was off by 0.18 eV on average (8%), and missed our mark on the changes between like reactions (0.28 eV off, or about 100% of their mean size). On those molecules ωB97M-V (7%) and CCSD(T) (5%) met our marks. The highest step of one atom's removal didn't predict the measured activation energies of eight whole etches of Si and SiO₂, and missed our mark. Three of those, all by halogens or their atoms, had a stage for which no path to a stable product was found, and the other five were off by 0.8 eV on average (about 80%). These checks, and any counts of repeated searches, are from calculations in our DFT code, another code. The quickest 26 of 28 steps that were searched afresh in both codes had the same sort of outcome, though in one a search found only a part of the path. Their r²SCAN+rVV10 barriers and other energies differed by a mean 0.018 eV (under 2%), and by at most 0.05 eV but for two reaction energies (0.13 and 0.28 eV), whose searches probably found different products. The other 2 weren't compared. RPBE has no dispersion term, so can put a state that dispersion binds, as it does a large adsorbed molecule, far too high. The methods' agreement is therefore also counted without it. A value “on a cluster” is a hybrid's on the slab, corrected to the named method on a cluster that is cut from it, and so isn't independent of that hybrid's."], "members": [{"member": "1", "note": "Its own record lists a doubt. The bond may stay as a dative one, so this is an addition across it.", "r²SCAN+rVV10": -0.97, "CCSD(T) on a cluster": -0.76, "HSE06-D3(BJ)": -0.82, "rev-vdW-DF2": -0.86, "RPBE": -0.28, "ωB97M-V on a cluster": -0.83}, {"member": "2", "note": "Its own record lists a doubt.", "r²SCAN+rVV10": -0.91, "CCSD(T) on a cluster": -0.71, "HSE06-D3(BJ)": -0.8, "rev-vdW-DF2": -0.83, "RPBE": -0.18, "ωB97M-V on a cluster": -0.77}], "agreement": {"margin": 0.03, "all methods but CCSD(T) on a cluster and RPBE and ωB97M-V on a cluster": {"on_each_member's_sign": {"agree": 2, "disagree": 0}, "on_each_pair's_order": {"agree": 0, "disagree": 0, "too_close_to_tell": 1}}, "all methods": {"on_each_member's_sign": {"agree": 2, "disagree": 0}, "on_each_pair's_order": {"agree": 0, "disagree": 0, "too_close_to_tell": 1}}, "HSE06-D3(BJ) against r²SCAN+rVV10": {"on_each_member's_sign": {"agree": 2, "disagree": 0}, "on_each_pair's_order": {"agree": 0, "disagree": 0, "too_close_to_tell": 1}, "mean_difference": 0.13, "mean_absolute_difference_as_percent_of_the_mean_size": 13.8, "mean_absolute_difference_in_changes_between_members_as_percent_of_their_mean_size": 66.7}, "rev-vdW-DF2 against r²SCAN+rVV10": {"on_each_member's_sign": {"agree": 2, "disagree": 0}, "on_each_pair's_order": {"agree": 0, "disagree": 0, "too_close_to_tell": 1}, "mean_difference": 0.095, "mean_absolute_difference_as_percent_of_the_mean_size": 10.1, "mean_absolute_difference_in_changes_between_members_as_percent_of_their_mean_size": 50.0}, "CCSD(T) on a cluster against r²SCAN+rVV10": {"on_each_member's_sign": {"agree": 2, "disagree": 0}, "on_each_pair's_order": {"agree": 1, "disagree": 0}, "mean_difference": 0.205, "mean_absolute_difference_as_percent_of_the_mean_size": 21.8, "mean_absolute_difference_in_changes_between_members_as_percent_of_their_mean_size": 16.7}, "RPBE against r²SCAN+rVV10": {"on_each_member's_sign": {"agree": 2, "disagree": 0}, "on_each_pair's_order": {"agree": 1, "disagree": 0}, "mean_difference": 0.71, "mean_absolute_difference_as_percent_of_the_mean_size": 75.5, "mean_absolute_difference_in_changes_between_members_as_percent_of_their_mean_size": 66.7}, "ωB97M-V on a cluster against r²SCAN+rVV10": {"on_each_member's_sign": {"agree": 2, "disagree": 0}, "on_each_pair's_order": {"agree": 1, "disagree": 0}, "mean_difference": 0.14, "mean_absolute_difference_as_percent_of_the_mean_size": 14.9, "mean_absolute_difference_in_changes_between_members_as_percent_of_their_mean_size": 0.0}}}, {"quantity": "the reaction energy, in eV", "methods_and_checks": ["Plane-wave PAW DFT on slabs in VASP 6.6.1, with no zero-point terms. A learned potential proposed the structures, r²SCAN+rVV10 converged them, and any other method is a single point on those. Where 17 saddles from the same search were set against experiments, mostly for small molecules on silicon and metals, r²SCAN+rVV10's energy from the gas was off by 0.38 eV on average (70% of their mean size), and too low in 16. Against seven measured activation energies of eliminations from silanes, halodisilanes and germanes in the gas, r²SCAN+rVV10 with zero-point terms was off by 0.18 eV on average (8%), and missed our mark on the changes between like reactions (0.28 eV off, or about 100% of their mean size). On those molecules ωB97M-V (7%) and CCSD(T) (5%) met our marks. The highest step of one atom's removal didn't predict the measured activation energies of eight whole etches of Si and SiO₂, and missed our mark. Three of those, all by halogens or their atoms, had a stage for which no path to a stable product was found, and the other five were off by 0.8 eV on average (about 80%). These checks, and any counts of repeated searches, are from calculations in our DFT code, another code. The quickest 26 of 28 steps that were searched afresh in both codes had the same sort of outcome, though in one a search found only a part of the path. Their r²SCAN+rVV10 barriers and other energies differed by a mean 0.018 eV (under 2%), and by at most 0.05 eV but for two reaction energies (0.13 and 0.28 eV), whose searches probably found different products. The other 2 weren't compared. RPBE has no dispersion term, so can put a state that dispersion binds, as it does a large adsorbed molecule, far too high. The methods' agreement is therefore also counted without it. A value “on a cluster” is a hybrid's on the slab, corrected to the named method on a cluster that is cut from it, and so isn't independent of that hybrid's."], "members": [{"member": "1", "note": "Its own record lists a doubt. The bond may stay as a dative one, so this is an addition across it. It's to the lowest product found. The path's own is +0.35 eV in r²SCAN+rVV10.", "r²SCAN+rVV10": 0.1, "HSE06-D3(BJ)": 0.23, "rev-vdW-DF2": 0.13, "RPBE": 0.55}, {"member": "2", "note": "Its own record lists a doubt.", "r²SCAN+rVV10": -0.62, "CCSD(T) on a cluster": -0.41, "HSE06-D3(BJ)": -0.43, "rev-vdW-DF2": -0.58, "RPBE": -0.25, "ωB97M-V on a cluster": -0.48}], "agreement": {"margin": 0.03, "all methods but RPBE and CCSD(T) on a cluster and ωB97M-V on a cluster": {"on_each_member's_sign": {"agree": 2, "disagree": 0}, "on_each_pair's_order": {"agree": 1, "disagree": 0}}, "all methods": {"on_each_member's_sign": {"agree": 2, "disagree": 0}, "on_each_pair's_order": {"agree": 1, "disagree": 0}}, "HSE06-D3(BJ) against r²SCAN+rVV10": {"on_each_member's_sign": {"agree": 2, "disagree": 0}, "on_each_pair's_order": {"agree": 1, "disagree": 0}, "mean_difference": 0.16, "mean_absolute_difference_as_percent_of_the_mean_size": 44.4, "mean_absolute_difference_in_changes_between_members_as_percent_of_their_mean_size": 8.3}, "rev-vdW-DF2 against r²SCAN+rVV10": {"on_each_member's_sign": {"agree": 2, "disagree": 0}, "on_each_pair's_order": {"agree": 1, "disagree": 0}, "mean_difference": 0.035, "mean_absolute_difference_as_percent_of_the_mean_size": 9.7, "mean_absolute_difference_in_changes_between_members_as_percent_of_their_mean_size": 1.4}, "RPBE against r²SCAN+rVV10": {"on_each_member's_sign": {"agree": 2, "disagree": 0}, "on_each_pair's_order": {"agree": 1, "disagree": 0}, "mean_difference": 0.41, "mean_absolute_difference_as_percent_of_the_mean_size": 113.9, "mean_absolute_difference_in_changes_between_members_as_percent_of_their_mean_size": 11.1}}}]}